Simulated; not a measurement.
{"series": "Se atoms through openings in monolayer 1H-WSe₂", "what_changes": "the opening", "about": "These values are gathered from the members' own records, and the series may have further members that aren't given here. A pair of members is compared in the methods that have both. The methods disagree on it if two put it in opposite orders, each by more than any stated margin, and it's otherwise too close to tell if one is within that margin. Signs are counted likewise. A percentage is null where the mean size is within the margin. Agreement between methods doesn't show that they're right.", "quantities": [{"quantity": "the barrier for one neutral atom to pass through, from where it lands on the upper face (0 where it falls into the opening; a low one can hide a deep trap, as it leaves out the energy to get away), in eV", "methods_and_checks": ["Plane-wave PAW DFT in VASP 6.6.1, on a neutral, free-standing sheet. r²SCAN+rVV10 (in TaS₂ and NbS₂, rev-vdW-DF2) relaxed the minima and paths, which the learned potential PET-MAD-S 1.6 proposed, and the other functionals are single points at its structures. Energies are static, with no zero-point terms. This kind missed its only measured barrier: r²SCAN+rVV10 gives 4.2 eV for H through flat graphene, four times the 1.0 eV that one lab infers for it (Sun et al., arXiv:1912.09220), perhaps of another process. H's binding to graphene is within 3% of a value inferred from its lifetime on graphite, and Si's bond in graphene's vacancy within 4% of its imaged length. Six of seven observed sites or moments are right. The exception is H on h-BN, which is seen on B in a thin film, and here rests unbonded. Nothing is checked for the chalcogenides, or for a barrier at a defect. The search can miss a lower path or minimum. Two random cases that were searched again, harder and from another seed, gave the same within 1 meV, which is too few to say how often. The cell's size is still untested for atoms. The other functionals are at the main one's lattice constant, so part of their spread is strain. In graphene and h-BN, RPBE gains about 0.8 eV for each Å by which the sheet's bonds lengthen in all, which can be most of a low barrier, and rev-vdW-DF2 a third of that. "], "members": [{"member": "no defect", "note": "In r²SCAN+rVV10 the top lies 4.3 eV over the free atom, so a landed atom leaves the sheet more easily than it passes, unless leaving has as high a barrier, which wasn't calculated. The top isn't a saddle, but the lowest point nearby at which the states of 0 and 2 μB cross in r²SCAN+rVV10, so this path changes its total spin there, and no rate is given. Only those two were calculated there. Each functional's energy is the mean of the two, with the weights at which r²SCAN+rVV10's forces cancel, and the top's moments, gaps and charge are those of the state of 2 μB. The guest is one of the sheet's own elements, so it can fill an empty site, or change places with one of the sheet's atoms. Only its own passage was searched, and such an exchange may be far easier, so no rate is given.", "r²SCAN+rVV10": 5.51, "HSE06+D3(BJ)": 5.07, "rev-vdW-DF2": 5.19, "RPBE+D3(0)": 5.75}, {"member": "one Se vacancy in the upper face", "note": "In r²SCAN+rVV10 the top lies 1.5 eV over the free atom, so a landed atom leaves the sheet more easily than it passes, unless leaving has as high a barrier, which wasn't calculated. The guest is one of the sheet's own elements, so it can fill an empty site, or change places with one of the sheet's atoms. Only its own passage was searched, and such an exchange may be far easier, so no rate is given. On this very path the guest pushes a like atom out of the lower face, and the highest point that was calculated before that lies only 6.7 eV over the landing, in r²SCAN+rVV10 on the quicker settings. So the element probably gets through far more easily than the barrier suggests, which is only that for the same atom to come out.", "r²SCAN+rVV10": 7.12, "HSE06+D3(BJ)": 7.56, "rev-vdW-DF2": 6.67, "RPBE+D3(0)": 6.55}, {"member": "two Se vacancies, one in each face and as close as they can be", "note": "In r²SCAN+rVV10 the top lies 2.4 eV under the free atom, so the barrier and any rate are only those of moving between two bound sites, and not of getting free. In r²SCAN+rVV10 the cell's moment is 0 μB at the upper landing and 2 at the top, so the barrier assumes that the spin changes freely on the way. In r²SCAN+rVV10 the opening holds the atom 3.8 eV more tightly than the perfect sheet's face does, so getting away costs more than passing. The guest is one of the sheet's own elements, so it can fill an empty site, or change places with one of the sheet's atoms. Only its own passage was searched, and such an exchange may be far easier, so no rate is given.", "r²SCAN+rVV10": 2.66, "HSE06+D3(BJ)": 2.54, "rev-vdW-DF2": 2.91, "RPBE+D3(0)": 2.84}], "agreement": {"margin": 0.1, "all methods": {"on_each_member's_sign": {"agree": 3, "disagree": 0}, "on_each_pair's_order": {"agree": 3, "disagree": 0}}, "HSE06+D3(BJ) against r²SCAN+rVV10": {"on_each_member's_sign": {"agree": 3, "disagree": 0}, "on_each_pair's_order": {"agree": 3, "disagree": 0}, "mean_difference": -0.04, "mean_absolute_difference_as_percent_of_the_mean_size": 6.5, "mean_absolute_difference_in_changes_between_members_as_percent_of_their_mean_size": 19.7}, "rev-vdW-DF2 against r²SCAN+rVV10": {"on_each_member's_sign": {"agree": 3, "disagree": 0}, "on_each_pair's_order": {"agree": 3, "disagree": 0}, "mean_difference": -0.173, "mean_absolute_difference_as_percent_of_the_mean_size": 6.7, "mean_absolute_difference_in_changes_between_members_as_percent_of_their_mean_size": 15.7}, "RPBE+D3(0) against r²SCAN+rVV10": {"on_each_member's_sign": {"agree": 3, "disagree": 0}, "on_each_pair's_order": {"agree": 3, "disagree": 0}, "mean_difference": -0.05, "mean_absolute_difference_as_percent_of_the_mean_size": 6.5, "mean_absolute_difference_in_changes_between_members_as_percent_of_their_mean_size": 18.2}}}, {"quantity": "the atom's binding energy in the deepest minimum that was found at the opening with the sheet's atoms in their places, from the free atom (positive where it binds), in eV", "methods_and_checks": ["Plane-wave PAW DFT in VASP 6.6.1, on a neutral, free-standing sheet. r²SCAN+rVV10 (in TaS₂ and NbS₂, rev-vdW-DF2) relaxed the minima and paths, which the learned potential PET-MAD-S 1.6 proposed, and the other functionals are single points at its structures. Energies are static, with no zero-point terms. This kind missed its only measured barrier: r²SCAN+rVV10 gives 4.2 eV for H through flat graphene, four times the 1.0 eV that one lab infers for it (Sun et al., arXiv:1912.09220), perhaps of another process. H's binding to graphene is within 3% of a value inferred from its lifetime on graphite, and Si's bond in graphene's vacancy within 4% of its imaged length. Six of seven observed sites or moments are right. The exception is H on h-BN, which is seen on B in a thin film, and here rests unbonded. Nothing is checked for the chalcogenides, or for a barrier at a defect. The search can miss a lower path or minimum. Two random cases that were searched again, harder and from another seed, gave the same within 1 meV, which is too few to say how often. The cell's size is still untested for atoms. The other functionals are at the main one's lattice constant, so part of their spread is strain. In graphene and h-BN, RPBE gains about 0.8 eV for each Å by which the sheet's bonds lengthen in all, which can be most of a low barrier, and rev-vdW-DF2 a third of that. "], "members": [{"member": "no defect", "r²SCAN+rVV10": 1.26, "HSE06+D3(BJ)": 1.41, "rev-vdW-DF2": 1.44, "RPBE+D3(0)": 1.34}, {"member": "one Se vacancy in the upper face", "r²SCAN+rVV10": 5.58, "HSE06+D3(BJ)": 6.16, "rev-vdW-DF2": 5.6, "RPBE+D3(0)": 5.2}, {"member": "two Se vacancies, one in each face and as close as they can be", "r²SCAN+rVV10": 5.06, "HSE06+D3(BJ)": 5.62, "rev-vdW-DF2": 5.09, "RPBE+D3(0)": 4.67}], "agreement": {"margin": 0.1, "all methods": {"on_each_member's_sign": {"agree": 3, "disagree": 0}, "on_each_pair's_order": {"agree": 3, "disagree": 0}}, "HSE06+D3(BJ) against r²SCAN+rVV10": {"on_each_member's_sign": {"agree": 3, "disagree": 0}, "on_each_pair's_order": {"agree": 3, "disagree": 0}, "mean_difference": 0.43, "mean_absolute_difference_as_percent_of_the_mean_size": 10.8, "mean_absolute_difference_in_changes_between_members_as_percent_of_their_mean_size": 10.0}, "rev-vdW-DF2 against r²SCAN+rVV10": {"on_each_member's_sign": {"agree": 3, "disagree": 0}, "on_each_pair's_order": {"agree": 3, "disagree": 0}, "mean_difference": 0.0767, "mean_absolute_difference_as_percent_of_the_mean_size": 1.9, "mean_absolute_difference_in_changes_between_members_as_percent_of_their_mean_size": 3.7}, "RPBE+D3(0) against r²SCAN+rVV10": {"on_each_member's_sign": {"agree": 3, "disagree": 0}, "on_each_pair's_order": {"agree": 3, "disagree": 0}, "mean_difference": -0.23, "mean_absolute_difference_as_percent_of_the_mean_size": 7.1, "mean_absolute_difference_in_changes_between_members_as_percent_of_their_mean_size": 10.9}}}]}